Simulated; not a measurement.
{"formula": "C18H17FO4", "space_group": "P-1", "property": "effective masses", "method": {"name": "r²SCAN+rVV10 without spin–orbit coupling or phonons, as the bare bands' conductivity masses, averaged over each edge's carriers at 300 K", "program": "The DFT code and BoltzTraP2 26.3.1"}, "notes": ["A carrier's mass is the harmonic mean over directions.", "The distance to the next band is the least at one k-point, among the states within 0.1 eV of the edge.", "A density-of-states mass gives the effective density of states at 300 K, and can lie under the conductivity mass where a band isn't parabolic.", "Values are capped at 50 mₑ. A heavier mass is only rough, and the interpolation's noise can make it far too light.", "Coordinates of k are in the reciprocal axes of the conventional cell."], "caution": "The crystal's structure or ground state is in some doubt; see the notes after the results.", "values": {"electron_mass_mₑ": 22, "electron_masses_by_direction_mₑ": {"at 8° from [1−11]": 10, "at 12° from [1−1−1]": 34, "at 25° from [11−1]": "over 50"}, "electron_density_of_states_mass_mₑ": 11, "effective_density_of_conduction_states_at_300_K_per_cm3": 9.2e+20, "conduction_bottom_at": "near k = (0.24, 0.3, 0.11)", "distance_to_the_next_conduction_band_eV": 0.1, "hole_mass_mₑ": 4.5, "hole_masses_by_direction_mₑ": {"at 3° from [1−10]": 2.0, "at 15° from [110]": 8.6, "at 14° from the normal to the ab plane": 20}, "hole_density_of_states_mass_mₑ": 5.0, "effective_density_of_valence_states_at_300_K_per_cm3": 2.8e+20, "valence_top_at": "Γ", "distance_to_the_next_valence_band_eV": 0.07}, "structure": {"cell": {"a": 8.383, "b": 8.685, "c": 10.016, "alpha": 87.84, "beta": 72.46, "gamma": 86.06}, "sites": [["C", "2i", 0.0367, 0.2888, 0.4207], ["C", "2i", 0.0507, 0.1727, 0.0641], ["C", "2i", 0.0533, 0.4214, 0.3355], ["C", "2i", 0.0562, 0.0623, 0.165], ["C", "2i", 0.0667, 0.406, 0.8267], ["C", "2i", 0.0864, 0.5328, 0.724], ["C", "2i", 0.1571, 0.2392, 0.4843], ["C", "2i", 0.1894, 0.3701, 0.8867], ["C", "2i", 0.1907, 0.2573, 0.9948], ["C", "2i", 0.1969, 0.5044, 0.314], ["C", "2i", 0.208, 0.0286, 0.1977], ["C", "2i", 0.2372, 0.9671, 0.7631], ["C", "2i", 0.2977, 0.3234, 0.4582], ["C", "2i", 0.3212, 0.4553, 0.3741], ["C", "2i", 0.3375, 0.2282, 0.0354], ["C", "2i", 0.3472, 0.112, 0.1332], ["C", "2i", 0.3504, 0.8824, 0.3371], ["C", "2i", 0.3928, 0.6937, 0.9734], ["H", "2i", 0.0468, 0.6558, 0.1451], ["H", "2i", 0.0651, 0.8014, 0.9611], ["H", "2i", 0.0742, 0.7751, 0.5627], ["H", "2i", 0.1398, 0.1397, 0.5543], ["H", "2i", 0.211, 0.6112, 0.2535], ["H", "2i", 0.2514, 0.9858, 0.8662], ["H", "2i", 0.2625, 0.8453, 0.7353], ["H", "2i", 0.3006, 0.4351, 0.8477], ["H", "2i", 0.3222, 0.0388, 0.686], ["H", "2i", 0.3188, 0.793, 0.4181], ["H", "2i", 0.3174, 0.5979, 0.0213], ["H", "2i", 0.3206, 0.8035, 1.0031], ["H", "2i", 0.3849, 0.9847, 0.38], ["H", "2i", 0.4328, 0.5179, 0.3601], ["H", "2i", 0.4546, 0.8392, 0.2491], ["H", "2i", 0.4613, 0.0883, 0.1609], ["H", "2i", 0.4315, 0.682, 0.8596], ["O", "2i", 0.074, 0.0194, 0.7593], ["O", "2i", 0.2033, 0.9165, 0.2952], ["O", "2i", 0.2152, 0.6051, 0.6876], ["O", "2i", 0.4669, 0.3181, 0.9741], ["F", "2i", 0.4166, 0.2756, 0.5189]], "relaxed_in": "r²SCAN+rVV10", "starting_structure": "a measured one from the Crystallography Open Database"}, "ground_state": {"method": "r²SCAN+rVV10", "program": "dft", "energy_above_hull_meV_per_atom": 249, "magnetic_order": "none"}, "notes_on_the_results": {"notes": ["Electrons, whose edge lies at a point near k = (0.24, 0.3, 0.11): 9.99 mₑ at 8° from [1−11], 34.2 at 12° from [1−1−1] and 100 at 25° from [11−1], with a harmonic mean of 21.5. Their density-of-states mass, with all bands and valleys, is 11.1 mₑ. At the edge's own wavevector, the next band lies 0.18 eV higher. Among the states within 0.1 eV of the edge, that vertical distance falls to about 0.10 eV.", "The remaining notes are on the crystal's structure and ground state.", "Its volume ends 5% smaller than in the measured structure from which it began. The calculation leaves out thermal and zero-point expansion.", "In our tests on crystals of molecules, so narrow a gap in r²SCAN+rVV10 was typically 25 to 40% narrower than HSE06's, which may itself be too narrow."], "on_the_method": {"known_error": "We have no test on crystals of molecules or on bands as narrow as its electrons' and holes', whose masses depend strongly on the functional, and whose real carriers often hop as small polarons."}}, "run_times": {"this_property": ["r²SCAN+rVV10 single point with band energies, 6 runs (80 atoms, 18 k-points): from 8 s (bands at 1 k-point) to 1.9 min (bands at 320 k-points) on 16 vCPUs (Intel Xeon), summing to 6.9 min.", "BoltzTraP2, band interpolation and Boltzmann transport (80 atoms, 4 bands, 410 irreducible k-points): 5 s on 4 vCPUs (AMD EPYC).", "Together these used 1.8 vCPU-hours."]}}